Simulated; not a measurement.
{"what": "The least recoil energy that knocks O off a surface, as in sputtering and in the ion step of plasma atomic layer etching", "surface": "fluorinated bixbyite Y₂O₃(111), with 9.3 F per nm²", "kick": "It's given to the O atom, along the outward normal.", "series": "Other records change the material, its ending, the modifier, its coverage, the kicked atoms or the angle.", "method": "Born–Oppenheimer molecular dynamics in plane-wave PAW DFT, with r²SCAN in VASP, a cutoff of 400 eV and no dipole correction. It has Γ alone, Gaussian smearing of 0.08 eV, whose free energy it follows, and the PAW files F, O and Y_sv.", "search": "The kicked atoms are given one common velocity, and the rest start still, at 0 K. Velocity Verlet moves them on VASP's forces, with no thermostat and a time step that keeps each move under about 0.1 Å. As bonds stretch, the electrons are solved again from spin-polarised starts, and a lower state is taken. A trial near the threshold then goes back to about where that state became the lower. The energy that it still gains is added to the outward motion of the kicked atoms and their ligands. A trial ends once the leading atom has turned back, or has come clear, with whatever it carries, by 2.5 Å more than the covalent radii's sum and at least 4 Å, or by 0.8 Å less once it's over the whole slab and pulled by under 0.2 eV/Å. One that does neither in 1.6 ps or 700 steps, or that nears the slab's next image, counts as not leaving. One that is clear counts as leaving if it has energy to spare. That is its kinetic energy along the normal, less the binding that remains and the numerical drift of the total energy, of which a hot molecule, or one with atoms that weren't kicked, is charged only its rise's share. The binding comes from the slab and the fragment calculated apart, each neutral and as it stands. Kicks are tried until one that takes it off and one that doesn't lie within 6%. That assumes that a stronger kick never does less, which can fail where the atom runs into others or can take them with it. Where that seemed likely, a weaker kick was tried too.", "limits": "This is one site and one direction, and counts only the first flight. What leaves is taken to be neutral, and the electrons stay in their lowest state that was found. Their total spin is free to change, which a real flight may be too quick for, and would then cost more. There are no vibrations, which would spread the threshold, and no spin–orbit coupling, which would lower it for a heavy open-shell atom. It isn't the ion energy at which sputtering begins, since an ion passes on only part of its energy, and that has to be turned outwards.", "check_against_measurements": "Three thresholds in r²SCAN were checked against electron-beam damage. A threshold's largest part is the energy to free an atom, which was checked by 24 elements' cohesive energies, without zero-point or spin–orbit terms. In r²SCAN those are a mean of 0.36 eV (6%) off, and the differences between elements 0.51 eV (25%), of which 94% have the right sign. The three thresholds meet the marks that were set beforehand, and those differences miss theirs, of 20%. Neither check has a surface of this sort, so it's unchecked.", "slab": "Y₄₈F₁₈O₆₃, over 194 Å². The slab was cut from the bulk crystal, with 3 trilayers, of which the lowest is held. Some of the top layer's O were each exchanged for two F, at places that were sought with the learned potential PET-MAD and ranked in r²SCAN+rVV10. That layer is a disordered oxyfluoride, with one F in six below the plane of its Y, and one in the next trilayer. Its back is bare and relaxed. The ending has many forms. This is the lowest that a search found in this cell, and an adsorbate may bring about a lower one. The slab's highest filled level lies in its lower half, about 0.6 eV inside the upper half's gap. The slab's lowest empty level lies in its lower half, about 0.6 eV inside the upper half's gap. Its lattice is r²SCAN+rVV10's, from our DFT code. Its free atoms were relaxed in r²SCAN in VASP, to a largest force of 0.04 eV/Å.", "threshold_in_r²SCAN": {"eV": 12.8, "between_eV": [12.54, 13.23], "found": "where the spare energy vanishes, by interpolation", "the_O_leaves_just_above_it_as": "O", "ratio_to_the_frozen_removal_energy": 1.3}, "the_kicked_atoms": {"about": "In r²SCAN, before the kick. Bonds are judged by distance, up to 1.25 times the covalent radii's sum, but none is counted between a compound's cations, and only one for an H on a non-metal. Bader's charges scatter by about 0.1 e between like atoms.", "kicked_mass_Da": 16.0, "depth_of_the_O_under_the_highest_atom_Å": 1.54, "bonds_to_the_rest_Å": {"O–Y": [2.18, 2.19, 2.24, 2.56]}, "Bader_charges_e": {"the_kicked_O": -1.42, "mean_of_the_atoms_that_hold_it": {"Y": 2.26}}, "the_slab's_gap_on_these_k_points_eV": 3.72}, "frozen_removal_energy": {"about": "The energy to take the kicked atoms far away with every atom frozen, theirs and the slab's, as single points on the r²SCAN structure. The slab and the free atoms are each neutral, and each the lowest that a few starting spins led to. The other methods start from r²SCAN's electronic states, and only rVV10 has long-range dispersion. Nothing relaxes, so it's more than a desorption energy.", "eV": {"r²SCAN": 9.86, "r²SCAN+rVV10": 9.96, "PBEsol": 10.08, "RPBE": 9.09, "HSE06": 9.49}, "the_methods": "agree that it costs energy", "spread_eV": 0.99, "spread_%_of_r²SCAN's": 10.0, "moments_in_r²SCAN_μB": {"free O": 2, "the slab that is left": 0.0}}, "trials_in_r²SCAN": [{"kick_eV": 12.54, "outcome": "O comes clear, but would fall back", "after_fs": 83, "steps_calculated": 71, "highest_rise_Å": 5.42, "kinetic_energy_along_the_normal_eV": 1.19, "binding_that_remains_eV": 1.38, "spare_eV": -0.32, "gained_by_changes_of_spin_state_eV": 0.05, "drift_of_the_total_energy_%_of_the_kick": 1.0}, {"kick_eV": 13.23, "outcome": "O leaves", "after_fs": 71, "steps_calculated": 70, "highest_rise_Å": 5.35, "kinetic_energy_along_the_normal_eV": 2.08, "binding_that_remains_eV": 1.4, "spare_eV": 0.55, "gained_by_changes_of_spin_state_eV": 0.04, "drift_of_the_total_energy_%_of_the_kick": 1.0}, {"kick_eV": 14.11, "outcome": "O leaves", "after_fs": 62, "steps_calculated": 63, "highest_rise_Å": 5.27, "kinetic_energy_along_the_normal_eV": 3.12, "binding_that_remains_eV": 1.38, "spare_eV": 1.62, "gained_by_changes_of_spin_state_eV": 0.06, "drift_of_the_total_energy_%_of_the_kick": 0.9}], "the_slowest_flight_that_left": {"about": "In r²SCAN, after the kick of 13.23 eV. The rise, the kinetic energy and the pull are along the normal, for the centre of mass of the kicked atoms with any ligands that hung on them, less any that have broken away. Their moment is that within the PAW spheres, which hold only part of it.", "columns": ["fs", "rise_Å", "kinetic_energy_eV", "the_cell's_potential_energy_eV", "pull_back_eV_per_Å", "moment_μB"], "rows": [[4.3, 0.54, 12.59, 0.68, 2.14, 0.0], [8.8, 1.08, 11.01, 2.19, 3.64, 0.0], [12.84, 1.52, 9.16, 3.81, 4.55, 0.0], [18.31, 2.06, 6.7, 5.72, 4.45, 0.0], [24.71, 2.59, 4.98, 7.05, 2.51, 0.64], [30.75, 3.03, 4.16, 7.96, 1.46, 0.87], [38.68, 3.57, 3.43, 8.87, 1.26, 0.91], [45.88, 4.01, 2.94, 9.31, 0.96, 0.95], [55.24, 4.55, 2.5, 9.6, 0.69, 0.99], [65.31, 5.08, 2.19, 9.91, 0.43, 1.03]], "hardest_pull_eV_per_Å": 4.66, "at_a_rise_of_Å": 1.79, "as_O_comes_clear": {"angle_from_the_normal_deg": 7, "kinetic_energy_of_its_sideways_motion_eV": 0.03, "kinetic_energy_of_the_slab_eV": 1.14, "largest_move_of_an_atom_of_the_slab_Å": 0.32}}, "least_energy_of_a_particle_that_could_give_the_kick": {"about": "By the kinematics of one elastic head-on collision, from the r²SCAN threshold. They hold only for one direct hit from behind the atom, as by an electron that has crossed a thin foil, and aren't thresholds for a plasma's ions.", "an_ion_eV": {"He": 20.0, "Ne": 13.0, "Ar": 15.7, "Kr": 23.8, "Xe": 33.0}, "an_electron_keV": 86.1}, "tests_of_the_method": {"The frozen removal energy in r²SCAN on a shifted 2×2 mesh": {"eV": 9.87, "difference_eV": 0.01, "difference_%": 0.1}}, "structure": {"about": "In Å, with atoms counted from 0.", "cell": [[14.966, 0.0, 0.0], [-7.483, 12.961, 0.0], [0.0, 0.0, 22.2]], "symbols": ["O", "O", "O", "O", "O", "O", "O", "O", "O", "O", "O", "O", "Y", "Y", "Y", "Y", "Y", "Y", "Y", "Y", "Y", "Y", "Y", "Y", "Y", "Y", "Y", "Y", "O", "O", "O", "O", "O", "O", "O", "O", "O", "O", "O", "O", "O", "O", "O", "O", "O", "O", "O", "O", "O", "O", "O", "O", "Y", "Y", "Y", "Y", "Y", "Y", "Y", "Y", "Y", "Y", "Y", "Y", "Y", "Y", "Y", "Y", "O", "O", "O", "O", "O", "O", "O", "O", "O", "O", "O", "O", "O", "O", "O", "O", "O", "O", "O", "O", "O", "O", "O", "O", "Y", "Y", "Y", "Y", "Y", "Y", "Y", "Y", "Y", "Y", "Y", "Y", "Y", "Y", "Y", "Y", "O", "F", "O", "F", "F", "F", "F", "F", "F", "F", "O", "F", "F", "F", "F", "F", "F", "F", "F", "F", "F"], "positions": [[1.81, 9.658, 2.001], [-0.028, 6.558, 2.0], [-1.793, 9.699, 2.0], [3.585, 6.307, 2.317], [-3.818, 6.697, 2.316], [0.222, 12.912, 2.317], [2.027, 3.454, 2.459], [9.456, 9.473, 2.458], [10.955, 0.029, 2.457], [7.666, 6.412, 2.45], [9.199, 3.11, 2.449], [5.573, 3.434, 2.451], [3.394, 8.45, 2.894], [7.278, 2.026, 2.811], [-1.866, 5.791, 2.893], [5.596, 5.64, 2.811], [9.565, 5.29, 2.811], [-1.538, 11.675, 2.894], [7.582, 8.562, 3.041], [-0.003, 8.638, 2.75], [3.754, 2.286, 3.041], [11.103, 2.109, 3.04], [-3.504, 8.785, 3.039], [0.318, 2.337, 3.259], [1.874, 11.597, 3.039], [-5.621, 11.512, 3.259], [5.294, 12.068, 3.259], [1.62, 5.534, 3.039], [7.161, 10.858, 3.368], [13.301, 1.325, 3.368], [1.976, 0.774, 3.368], [5.379, 0.816, 3.641], [5.496, 7.889, 3.642], [11.563, 4.25, 3.64], [-3.515, 11.072, 3.805], [3.86, 10.464, 3.806], [-0.355, 4.382, 3.806], [-1.696, 7.598, 4.076], [-0.058, 10.624, 4.076], [1.743, 7.694, 4.076], [9.225, 5.398, 4.992], [7.55, 2.284, 4.994], [5.681, 5.308, 4.982], [11.053, 1.892, 5.211], [3.58, 2.444, 5.221], [7.793, 8.616, 5.22], [2.047, 12.113, 5.349], [1.984, 5.158, 5.353], [-4.041, 8.642, 5.356], [0.321, 2.214, 5.431], [-5.745, 11.556, 5.425], [5.408, 12.131, 5.429], [11.038, 4.175, 5.839], [7.2, 10.743, 5.874], [5.588, 1.32, 5.91], [13.179, 1.354, 5.873], [2.064, 0.861, 5.862], [5.822, 7.449, 5.827], [0.008, 4.378, 6.013], [7.485, 4.312, 6.17], [3.691, 10.786, 6.005], [-3.712, 10.755, 6.004], [3.939, 4.466, 6.143], [0.234, 10.918, 6.202], [9.36, 7.297, 6.153], [1.856, 7.305, 6.207], [-2.105, 7.699, 6.205], [9.124, 1.185, 6.136], [-0.193, 6.565, 6.698], [-1.732, 9.843, 6.708], [1.918, 9.54, 6.727], [5.457, 9.507, 6.688], [-1.968, 3.468, 6.697], [-3.506, 12.892, 6.628], [3.919, 6.672, 6.846], [11.285, 6.22, 6.859], [7.256, 0.039, 6.77], [5.681, 3.285, 6.923], [7.416, 6.413, 6.991], [9.344, 3.311, 6.979], [1.936, 1.197, 8.167], [7.585, 10.691, 8.2], [12.913, 0.993, 8.167], [-3.928, 10.684, 8.335], [3.766, 11.02, 8.32], [0.195, 4.283, 8.302], [9.388, 7.716, 8.411], [9.439, 0.939, 8.4], [3.556, 4.274, 8.395], [0.095, 10.839, 8.527], [1.82, 7.462, 8.529], [-1.957, 7.658, 8.529], [3.735, 0.01, 8.839], [-0.072, 6.471, 8.956], [5.621, 9.831, 8.852], [-1.848, 9.794, 8.968], [1.906, 9.696, 8.982], [-1.714, 3.146, 8.919], [7.41, 0.018, 9.009], [0.011, 0.124, 8.955], [-3.739, 6.558, 9.053], [3.642, 6.409, 9.045], [11.231, 0.008, 9.295], [7.555, 6.424, 9.125], [1.76, 3.144, 9.356], [9.29, 3.128, 9.125], [5.513, 3.245, 9.074], [9.315, 9.759, 9.29], [5.569, 1.137, 8.612], [5.657, 7.572, 8.675], [7.475, 4.274, 8.731], [-1.834, 5.317, 9.952], [-1.997, 11.824, 10.031], [3.804, 8.731, 9.94], [11.275, 2.141, 10.156], [3.624, 2.125, 10.229], [7.433, 8.696, 10.153], [5.755, 11.871, 10.058], [-0.084, 2.049, 9.927], [-5.698, 11.999, 10.061], [-3.827, 8.663, 10.273], [1.84, 5.347, 10.263], [2.023, 11.803, 10.275], [-0.007, 8.655, 10.07], [7.65, 1.987, 10.232], [-0.002, 0.006, 6.733], [9.43, 5.515, 10.136], [11.199, 4.265, 8.719], [5.482, 5.459, 10.114]], "held_atoms": [0, 1, 2, 3, 4, 5, 6, 7, 8, 9, 10, 11, 12, 13, 14, 15, 16, 17, 18, 19, 20, 21, 22, 23, 24, 25, 26, 27, 28, 29, 30, 31, 32, 33, 34, 35, 36, 37, 38, 39], "kicked_atoms": [110], "direction_of_the_kick": [0, 0, 1], "moves_of_over_0.2_Å_by_the_end_of_the_trial_at_13.23_eV": {"Y 59": [0.0, 0.01, -0.3], "O 77": [0.16, 0.12, 0.17], "O 78": [0.0, -0.2, 0.21], "O 79": [-0.2, 0.13, 0.21], "Y 103": [0.0, 0.04, 0.3], "Y 105": [0.02, -0.02, 0.29], "Y 106": [-0.07, -0.03, 0.24], "O 110": [0.14, 0.17, 5.35]}}, "run_times": ["r²SCAN relaxation in VASP (129 atoms): 1,592 s on 32 vCPUs (AMD EPYC).", "single point in VASP (r²SCAN), 7 runs (128 to 129 atoms): 326 to 4,459 s each on 32 vCPUs (AMD EPYC, Intel Xeon).", "single points of a free atom or molecule in VASP, in several spin states (r²SCAN) (1 atoms): 37 s on 16 vCPUs (AMD EPYC).", "a leg of a r²SCAN trajectory in VASP, 19 runs (129 atoms): 4,315 to 10,146 s each on 32 vCPUs (AMD EPYC, Intel Xeon).", "single points in VASP (r²SCAN, r²SCAN+rVV10, PBEsol, RPBE), 2 runs (128 to 129 atoms): 591 to 935 s each on 32 vCPUs (AMD EPYC, Intel Xeon).", "single points of a free atom or molecule in VASP, in several spin states (r²SCAN, r²SCAN+rVV10, PBEsol, RPBE) (1 atoms): 45 s on 16 vCPUs (AMD EPYC).", "r²SCAN single point in VASP, with Bader's charges by critic2 (129 atoms): 208 s on 32 vCPUs (AMD EPYC).", "single points in VASP (r²SCAN, HSE06), 2 runs (128 to 129 atoms): 2,472 to 3,302 s each on 32 vCPUs (AMD EPYC).", "single points of a free atom or molecule in VASP, in several spin states (r²SCAN, HSE06) (1 atoms): 55 s on 16 vCPUs (AMD EPYC)."]}